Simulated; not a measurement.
{"formula": "SrBi2Ta2O9", "space_group": "Cmc2_1", "property": "point defect", "of": {"defect": "interstitial H"}, "method": {"name": "HSE06 supercell at one k-point, with the atoms relaxed from where r²SCAN left them after a search in PBEsol, and corrected for its size, with r²SCAN's changes of energy in a larger supercell of 252 atoms", "program": "VASP 6.6.1, with our DFT code for the band gap and the permittivities, and pydefect 0.10.1 for the correction", "known_error": "Hydrogen's levels were 0.09 eV from measured ones on average in eight semiconductors, though in wide gaps it came out deep where a shallow state is also seen; those tests had no larger supercell and no relaxation in the hybrid."}, "notes": ["Charges from +1 to −1 were calculated, in a supercell of 112 atoms whose images lie 11.1 Å apart. There, at one mean-value k-point, away from Γ, VASP relaxed 35 defect structures with PBEsol, and then, with r²SCAN, the best at each charge that the defect held. A relaxation stops, often at its first step in the second functional, once it is predicted to gain under 4 meV more in the first or 8 meV in the second, and that gain is counted. One that runs out of steps may have up to 50 meV left. The size correction (after Kumagai and Oba) uses a static permittivity of 66 to 86 by axis.", "Only its likeliest places were calculated, so a lower one may have been missed. Only the nearest neighbours are listed, so longer bonds may be left out."], "values": {"host_band_gap_eV": 3.77, "stable_charges": [1, 0], "transition_levels": [{"charges": "+1/0", "above_valence_band_eV": 3.77, "below_conduction_band_eV": 0.0, "kind": "shallow donor"}]}, "structure": {"cell": {"a": 25.136, "b": 5.553, "c": 5.558}, "sites": [["Sr", "4a", 0, 0.2479, 0], ["Bi", "8b", 0.1999, 0.2819, 0.0865], ["Ta", "8b", 0.0833, 0.2521, 0.4971], ["O", "4a", 0, 0.2068, 0.4828], ["O", "8b", 0.0675, 0.491, 0.7453], ["O", "8b", 0.0836, 0.0132, 0.2252], ["O", "8b", 0.1567, 0.317, 0.4772], ["O", "8b", 0.2502, 0.0203, 0.2954]], "relaxed_in": "r²SCAN", "starting_structure": "a measured one from the Crystallography Open Database"}, "ground_state": {"method": "r²SCAN", "program": "our DFT code", "energy_above_hull_meV_per_atom": 0, "magnetic_order": "none"}, "notes_on_the_results": {"notes": ["VASP then relaxed the perfect cell and three of the defect's structures in HSE06, on the same lattice. The perfect cell's atoms moved by up to 0.05 Å, which gained 0.14 eV, and the defect's structures were given the same moves beforehand. The valence-band top is the perfect cell's highest level, moved by r²SCAN's step from its k-point to the true top. The gap of 3.77 eV is HSE06's by our DFT code on r²SCAN's structure, plus the 0.02 eV by which relaxing widened it at the cell's k-point. These values leave out spin–orbit coupling, which narrows the ground state's gap by 0.02 eV.", "With r²SCAN, VASP also relaxed the states that are stable or nearly so in a larger supercell, of 252 atoms whose images lie 15.1 Å apart, and corrected them likewise. That changed their energies by −0.01 eV at +1, −0.01 eV at 0 and −0.01 eV at −1. HSE06 wasn't run in that cell, and its energies at those charges are given the same changes.", "As the Fermi level rises through the gap, the defect's charge goes from +1 to 0. (+1/0) is shallow: no deeper state of its electron was found, and a hydrogen-like model with a calculated band mass of 0.55 free-electron masses binds it by under 0.01 eV. No negative state was found to be stable in the gap (though the crossing (+1/−1) lies only 0.06 eV inside the conduction band).", "Counting from the valence-band top, the study from r²SCAN's energies, in HSE06's gap of 3.75 eV on r²SCAN's structure, has (+1/−1) at 3.74 eV.", "At a charge of +1, it has 1 O at 0.96 Å.", "At a charge of −1 it can rearrange, but the best such structure that was found misses being stable by 0.12 eV where it comes nearest: it has 1 Ta at 1.84 Å and 2 O at 2.17 Å.", "The defect's own relaxation in HSE06 gained 0.04 eV at +1, 0.03 eV at 0 and 0.02 eV at −1.", "From H₂ gas at 1000 K and 1 bar, whatever else that would form, H⁺ costs −2.14 eV with the Fermi level at the valence-band top.", "A shallow level's depth isn't the hybrid's own, since the model takes its mass and permittivity from the study in r²SCAN. In such a compound of Bi and Ta, HSE06's gap may be too wide as well as too narrow, and the levels' depths err with it.", "The remaining notes are on the crystal's structure and ground state.", "Without spin–orbit coupling, a wide gap in r²SCAN of an oxide of Bi is typically within about 10% of the measured edge of absorption."]}, "run_times": {"this_property": ["Our DFT code, r²SCAN single point (28 atoms, 36 k-points): 13 s on 4 vCPUs (AMD EPYC).", "Our DFT code, HSE06 single point with band energies (28 atoms, 36 k-points, bands at 3 k-points): 3.7 min on 16 vCPUs (AMD EPYC).", "Our DFT code, r²SCAN single point with band energies (28 atoms, 72 k-points, bands at 4 k-points): 10 s on 16 vCPUs (AMD EPYC).", "Our DFT code, r²SCAN DFPT Γ-point phonons, permittivity and Born charges with their ground state (28 atoms, 48 k-points, further k-points of its own for the field's response): 2.9 min on 16 vCPUs (AMD EPYC).", "pydefect, finite-size charge corrections, 40 runs: 2 to 4 s each on 4 vCPUs, summing to 91 s.", "Its runs, timed or not, include those on the perfect crystal, and the semilocal search for the defect's structures."]}}